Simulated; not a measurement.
{"material": "amorphous Sc₀.₆Si₀.₄O₁.₇ on GaN", "family": "amorphous insulators on GaN and silicon carbide", "design": {"channel": "GaN", "host": "Sc", "guest": "Si", "share": 0.4, "nitrogen": 0}, "what": "one periodic stack of amorphous Sc₀.₆Si₀.₄O₁.₇ and GaN(0001), with two interfaces", "formula": "Ga120Sc26H18N120O82Si17", "method": "Quenched from the melt with the learned potential PET-MAD, and partly relaxed in r²SCAN with the channel's inner planes held. The barriers use this stack's line-up, HSE06 edges for the channel, and dielectric-dependent PBE0 edges for the vibrating glass. The channel is two mirrored halves, whose backs are capped with hydrogen and face each other across a gap.", "check_against_measurements": {"summary": "Barriers for holes were compared with 18 photoemission values from three groups, mostly of simple oxides on GaN. A change of insulator within one group's values was 0.63 eV off, against 1.03 eV for predicting no change, but among the metal oxides alone it was hardly better than predicting no change. Barriers for electrons failed the same check (1.6 eV off, no better than no change), and oxynitrides, the interface's own dipole and the other properties are unchecked.", "properties": {"barrier for holes": {"bar": "missed, with an error in a change of 0.63 eV, where 0.5 was allowed and predicting no change gives 1.03", "least_change_taken_as_resolved": "0.65 eV"}}, "failed": {"barrier for electrons": "an error in a change of 1.63 eV, against a bar of 0.50 and 1.60 for predicting no change"}}, "known_limit": "Against 12 measured cases on GaN and SiC, ten of this method's conduction edges were within about 0.8 eV, as often high as low. MgO's was about 3 eV too low, and that of an oxide of Al and Ti 1.5 eV too high. So a change in the barrier for electrons between insulators was no better than predicting none.", "caveats": ["By our own rule, a cell is partly crystallised if its cations' strongest Bragg peak is over half a perfect crystal's. Glassy ones have 0.15 to 0.4 of it, and some lie between.", "The hybrid's gaps of these glasses can miss those of real films by about 2 eV either way. Silica's is 9.9 eV against a measured 8.9 (Afanas'ev and Stesmans, 2000), and MgO's barriers on GaN are 2.3 eV for holes and 0.1 for electrons, against a measured 1.2 and 2.8 (Supardan and colleagues, 2019)."], "quench_ps": 13.8, "partly_crystallised": false, "strongest_bragg_peak_of_the_cations": 0.208, "barriers_ev": {"electrons": 2.913, "holes": 0.976}, "r2scan_gap_at_one_k_point_ev": 2.006, "largest_force_left_ev_angstrom": 0.047, "structure_from_learned_potential": {"lattice_angstrom": [[9.567, 5.524, 0.0], [-9.567, 5.524, 0.0], [0.0, 0.0, 47.337]], "sites_fractional": [["Ga", 0.0065, 0.5059, 0.5915], ["Ga", 0.169, 0.8376, 0.5931], ["Ga", 0.0049, 0.0029, 0.5927], ["Ga", 0.1687, 0.3329, 0.5918], ["Ga", 0.3398, 0.6757, 0.5901], ["Ga", 0.3347, 0.1698, 0.5926], ["Ga", 0.4965, 0.5018, 0.5955], ["Ga", 0.6749, 0.8384, 0.5934], ["Ga", 0.5007, 0.0009, 0.5917], ["Ga", 0.673, 0.338, 0.5925], ["Ga", 0.8311, 0.665, 0.5923], ["Ga", 0.835, 0.1672, 0.5948], ["N", 0.1702, 0.6727, 0.5785], ["N", 0.3358, 0.0025, 0.5784], ["N", 0.1702, 0.1679, 0.5782], ["N", 0.3352, 0.5042, 0.5793], ["N", 0.5114, 0.8416, 0.5783], ["N", 0.5043, 0.3392, 0.5811], ["N", 0.6636, 0.6647, 0.5802], ["N", 0.8389, 0.0055, 0.5791], ["N", 0.6694, 0.1691, 0.5801], ["N", 0.8369, 0.5023, 0.5782], ["N", 0.9988, 0.8316, 0.5799], ["N", 0.0006, 0.3342, 0.5804], ["Ga", 0.1669, 0.6678, 0.5375], ["Ga", 0.3335, 0.0002, 0.5376], ["Ga", 0.167, 0.1663, 0.5375], ["Ga", 0.3342, 0.5004, 0.5379], ["Ga", 0.5025, 0.8351, 0.5374], ["Ga", 0.5006, 0.3346, 0.5386], ["Ga", 0.6656, 0.6661, 0.5384], ["Ga", 0.834, 0.0009, 0.5382], ["Ga", 0.6675, 0.1669, 0.5382], ["Ga", 0.8336, 0.5004, 0.5375], ["Ga", 0.9999, 0.8331, 0.5382], ["Ga", 0.9995, 0.3327, 0.5383], ["N", 0.0, 0.5, 0.5243], ["N", 0.1667, 0.8333, 0.5243], ["N", 0.0, 0.0, 0.5243], ["N", 0.1667, 0.3333, 0.5243], ["N", 0.3333, 0.6667, 0.5243], ["N", 0.3333, 0.1667, 0.5243], ["N", 0.5, 0.5, 0.5243], ["N", 0.6667, 0.8333, 0.5243], ["N", 0.5, 0.0, 0.5243], ["N", 0.6667, 0.3333, 0.5243], ["N", 0.8333, 0.6667, 0.5243], ["N", 0.8333, 0.1667, 0.5243], ["Ga", 0.0, 0.5, 0.483], ["Ga", 0.1667, 0.8333, 0.483], ["Ga", 0.0, 0.0, 0.483], ["Ga", 0.1667, 0.3333, 0.483], ["Ga", 0.3333, 0.6667, 0.483], ["Ga", 0.3333, 0.1667, 0.483], ["Ga", 0.5, 0.5, 0.483], ["Ga", 0.6667, 0.8333, 0.483], ["Ga", 0.5, 0.0, 0.483], ["Ga", 0.6667, 0.3333, 0.483], ["Ga", 0.8333, 0.6667, 0.483], ["Ga", 0.8333, 0.1667, 0.483], ["N", 0.1667, 0.6667, 0.4695], ["N", 0.3333, 1.0, 0.4695], ["N", 0.1667, 0.1667, 0.4695], ["N", 0.3333, 0.5, 0.4695], ["N", 0.5, 0.8333, 0.4695], ["N", 0.5, 0.3333, 0.4695], ["N", 0.6667, 0.6667, 0.4695], ["N", 0.8333, 1.0, 0.4695], ["N", 0.6667, 0.1667, 0.4695], ["N", 0.8333, 0.5, 0.4695], ["N", 0.0, 0.8333, 0.4695], ["N", 1.0, 0.3333, 0.4695], ["Ga", 0.1667, 0.6667, 0.4281], ["Ga", 0.3333, 1.0, 0.4281], ["Ga", 0.1667, 0.1667, 0.4281], ["Ga", 0.3333, 0.5, 0.4281], ["Ga", 0.5, 0.8333, 0.4281], ["Ga", 0.5, 0.3333, 0.4281], ["Ga", 0.6667, 0.6667, 0.4281], ["Ga", 0.8333, 1.0, 0.4281], ["Ga", 0.6667, 0.1667, 0.4281], ["Ga", 0.8333, 0.5, 0.4281], ["Ga", 0.0, 0.8333, 0.4281], ["Ga", 1.0, 0.3333, 0.4281], ["N", 0.0, 0.5, 0.4146], ["N", 0.1667, 0.8333, 0.4146], ["N", 0.0, 0.0, 0.4146], ["N", 0.1667, 0.3333, 0.4146], ["N", 0.3333, 0.6667, 0.4146], ["N", 0.3333, 0.1667, 0.4146], ["N", 0.5, 0.5, 0.4146], ["N", 0.6667, 0.8333, 0.4146], ["N", 0.5, 0.0, 0.4146], ["N", 0.6667, 0.3333, 0.4146], ["N", 0.8333, 0.6667, 0.4146], ["N", 0.8333, 0.1667, 0.4146], ["Ga", 0.0, 0.5, 0.3733], ["Ga", 0.1667, 0.8333, 0.3733], ["Ga", 0.0, 0.0, 0.3733], ["Ga", 0.1667, 0.3333, 0.3733], ["Ga", 0.3333, 0.6667, 0.3733], ["Ga", 0.3333, 0.1667, 0.3733], ["Ga", 0.5, 0.5, 0.3733], ["Ga", 0.6667, 0.8333, 0.3733], ["Ga", 0.5, 0.0, 0.3733], ["Ga", 0.6667, 0.3333, 0.3733], ["Ga", 0.8333, 0.6667, 0.3733], ["Ga", 0.8333, 0.1667, 0.3733], ["N", 0.1667, 0.6667, 0.3597], ["N", 0.3333, 1.0, 0.3597], ["N", 0.1667, 0.1667, 0.3597], ["N", 0.3333, 0.5, 0.3597], ["N", 0.5, 0.8333, 0.3597], ["N", 0.5, 0.3333, 0.3597], ["N", 0.6667, 0.6667, 0.3597], ["N", 0.8333, 1.0, 0.3597], ["N", 0.6667, 0.1667, 0.3597], ["N", 0.8333, 0.5, 0.3597], ["N", 0.0, 0.8333, 0.3597], ["N", 1.0, 0.3333, 0.3597], ["H", 0.3333, 1.0, 0.3382], ["H", 0.1667, 0.1667, 0.3382], ["H", 0.3333, 0.5, 0.3382], ["H", 0.5, 0.8333, 0.3382], ["H", 0.6667, 0.6667, 0.3382], ["H", 0.6667, 0.1667, 0.3382], ["H", 0.8333, 0.5, 0.3382], ["H", 0.0, 0.8333, 0.3382], ["H", 1.0, 0.3333, 0.3382], ["Ga", 0.0002, 0.5007, 0.9995], ["Ga", 0.1688, 0.8308, 0.997], ["Ga", 0.0044, 0.9993, 0.0017], ["Ga", 0.1673, 0.3298, 0.998], ["Ga", 0.3311, 0.6648, 0.0009], ["Ga", 0.3358, 0.1669, 0.9992], ["Ga", 0.4962, 0.4976, 0.0013], ["Ga", 0.6678, 0.832, 0.0029], ["Ga", 0.4962, 0.9963, 0.9978], ["Ga", 0.666, 0.3361, 0.9999], ["Ga", 0.8346, 0.6663, 0.0005], ["Ga", 0.8337, 0.1667, 0.0072], ["N", 0.1667, 0.6668, 0.0139], ["N", 0.3331, 0.9998, 0.0124], ["N", 0.1692, 0.1659, 0.0132], ["N", 0.329, 0.4962, 0.0139], ["N", 0.5015, 0.834, 0.0138], ["N", 0.4981, 0.3314, 0.0145], ["N", 0.6649, 0.6635, 0.0141], ["N", 0.836, 0.0004, 0.0148], ["N", 0.6647, 0.1657, 0.0124], ["N", 0.8323, 0.4994, 0.0136], ["N", 0.0039, 0.8324, 0.0137], ["N", 0.0023, 0.3327, 0.0133], ["Ga", 0.1668, 0.6676, 0.0546], ["Ga", 0.3326, 0.9996, 0.0539], ["Ga", 0.168, 0.1674, 0.0546], ["Ga", 0.3327, 0.4995, 0.0548], ["Ga", 0.4995, 0.8335, 0.0549], ["Ga", 0.4992, 0.3327, 0.0551], ["Ga", 0.6664, 0.6653, 0.0553], ["Ga", 0.8341, 0.999, 0.0563], ["Ga", 0.664, 0.1663, 0.0551], ["Ga", 0.8333, 0.5, 0.0547], ["Ga", 0.0015, 0.8328, 0.0546], ["Ga", 0.0029, 0.3356, 0.0552], ["N", 0.0, 0.5, 0.0684], ["N", 0.1667, 0.8333, 0.0684], ["N", 0.0, 0.0, 0.0684], ["N", 0.1667, 0.3333, 0.0684], ["N", 0.3333, 0.6667, 0.0684], ["N", 0.3333, 0.1667, 0.0684], ["N", 0.5, 0.5, 0.0684], ["N", 0.6667, 0.8333, 0.0684], ["N", 0.5, 0.0, 0.0684], ["N", 0.6667, 0.3333, 0.0684], ["N", 0.8333, 0.6667, 0.0684], ["N", 0.8333, 0.1667, 0.0684], ["Ga", 0.0, 0.5, 0.1097], ["Ga", 0.1667, 0.8333, 0.1097], ["Ga", 0.0, 0.0, 0.1097], ["Ga", 0.1667, 0.3333, 0.1097], ["Ga", 0.3333, 0.6667, 0.1097], ["Ga", 0.3333, 0.1667, 0.1097], ["Ga", 0.5, 0.5, 0.1097], ["Ga", 0.6667, 0.8333, 0.1097], ["Ga", 0.5, 0.0, 0.1097], ["Ga", 0.6667, 0.3333, 0.1097], ["Ga", 0.8333, 0.6667, 0.1097], ["Ga", 0.8333, 0.1667, 0.1097], ["N", 0.1667, 0.6667, 0.1233], ["N", 0.3333, 1.0, 0.1233], ["N", 0.1667, 0.1667, 0.1233], ["N", 0.3333, 0.5, 0.1233], ["N", 0.5, 0.8333, 0.1233], ["N", 0.5, 0.3333, 0.1233], ["N", 0.6667, 0.6667, 0.1233], ["N", 0.8333, 1.0, 0.1233], ["N", 0.6667, 0.1667, 0.1233], ["N", 0.8333, 0.5, 0.1233], ["N", 0.0, 0.8333, 0.1233], ["N", 1.0, 0.3333, 0.1233], ["Ga", 0.1667, 0.6667, 0.1646], ["Ga", 0.3333, 1.0, 0.1646], ["Ga", 0.1667, 0.1667, 0.1646], ["Ga", 0.3333, 0.5, 0.1646], ["Ga", 0.5, 0.8333, 0.1646], ["Ga", 0.5, 0.3333, 0.1646], ["Ga", 0.6667, 0.6667, 0.1646], ["Ga", 0.8333, 1.0, 0.1646], ["Ga", 0.6667, 0.1667, 0.1646], ["Ga", 0.8333, 0.5, 0.1646], ["Ga", 0.0, 0.8333, 0.1646], ["Ga", 1.0, 0.3333, 0.1646], ["N", 0.0, 0.5, 0.1781], ["N", 0.1667, 0.8333, 0.1781], ["N", 0.0, 0.0, 0.1781], ["N", 0.1667, 0.3333, 0.1781], ["N", 0.3333, 0.6667, 0.1781], ["N", 0.3333, 0.1667, 0.1781], ["N", 0.5, 0.5, 0.1781], ["N", 0.6667, 0.8333, 0.1781], ["N", 0.5, 0.0, 0.1781], ["N", 0.6667, 0.3333, 0.1781], ["N", 0.8333, 0.6667, 0.1781], ["N", 0.8333, 0.1667, 0.1781], ["Ga", 0.0, 0.5, 0.2195], ["Ga", 0.1667, 0.8333, 0.2195], ["Ga", 0.0, 0.0, 0.2195], ["Ga", 0.1667, 0.3333, 0.2195], ["Ga", 0.3333, 0.6667, 0.2195], ["Ga", 0.3333, 0.1667, 0.2195], ["Ga", 0.5, 0.5, 0.2195], ["Ga", 0.6667, 0.8333, 0.2195], ["Ga", 0.5, 0.0, 0.2195], ["Ga", 0.6667, 0.3333, 0.2195], ["Ga", 0.8333, 0.6667, 0.2195], ["Ga", 0.8333, 0.1667, 0.2195], ["N", 0.1667, 0.6667, 0.233], ["N", 0.3333, 1.0, 0.233], ["N", 0.1667, 0.1667, 0.233], ["N", 0.3333, 0.5, 0.233], ["N", 0.5, 0.8333, 0.233], ["N", 0.5, 0.3333, 0.233], ["N", 0.6667, 0.6667, 0.233], ["N", 0.8333, 1.0, 0.233], ["N", 0.6667, 0.1667, 0.233], ["N", 0.8333, 0.5, 0.233], ["N", 0.0, 0.8333, 0.233], ["N", 1.0, 0.3333, 0.233], ["H", 0.3333, 1.0, 0.2545], ["H", 0.1667, 0.1667, 0.2545], ["H", 0.3333, 0.5, 0.2545], ["H", 0.5, 0.8333, 0.2545], ["H", 0.6667, 0.6667, 0.2545], ["H", 0.6667, 0.1667, 0.2545], ["H", 0.8333, 0.5, 0.2545], ["H", 0.0, 0.8333, 0.2545], ["H", 1.0, 0.3333, 0.2545], ["O", 0.038, 0.1117, 0.6809], ["O", 0.5119, 0.7473, 0.6712], ["O", 0.457, 0.6579, 0.9153], ["O", 0.2226, 0.7955, 0.9028], ["O", 0.105, 0.9241, 0.7152], ["Si", 0.4796, 0.0033, 0.82], ["O", 0.0203, 0.4862, 0.8591], ["Sc", 0.3394, 0.7053, 0.8909], ["O", 0.2916, 0.3343, 0.6807], ["O", 0.4868, 0.0286, 0.6322], ["O", 0.3303, 0.984, 0.8285], ["O", 0.8341, 0.8502, 0.9182], ["Sc", 0.0705, 0.8233, 0.8846], ["Si", 0.5033, 0.282, 0.8873], ["O", 0.3447, 0.1605, 0.6314], ["O", 0.1721, 0.3112, 0.9596], ["O", 0.1188, 0.5813, 0.8074], ["Sc", 0.445, 0.6741, 0.828], ["O", 0.3647, 0.6217, 0.7862], ["O", 0.0688, 0.3584, 0.6988], ["O", 0.8922, 0.5204, 0.6764], ["O", 0.5311, 0.0974, 0.7907], ["Si", 0.8535, 0.5057, 0.6428], ["O", 0.167, 0.5265, 0.9116], ["O", 0.682, 0.9163, 0.7746], ["O", 0.8972, 0.9288, 0.7463], ["O", 0.6454, 0.7762, 0.8393], ["O", 0.3537, 0.1876, 0.9581], ["O", 0.6637, 0.2727, 0.6878], ["O", 0.5063, 0.3676, 0.9161], ["Sc", 0.6618, 0.1631, 0.6554], ["Sc", 0.0845, 0.6428, 0.9341], ["Sc", 0.0447, 0.333, 0.8882], ["O", 0.1035, 0.789, 0.7727], ["Sc", 0.9831, 0.2988, 0.7403], ["O", 0.1199, 0.6634, 0.7184], ["O", 0.8002, 0.0997, 0.7319], ["Sc", 0.0925, 0.5483, 0.6847], ["Si", 0.778, 0.9189, 0.8481], ["O", 0.613, 0.0132, 0.6875], ["Si", 0.2935, 0.355, 0.8693], ["O", 0.9116, 0.9059, 0.8667], ["Sc", 0.862, 0.0066, 0.654], ["O", 0.8407, 0.2758, 0.8939], ["Sc", 0.2559, 0.8702, 0.7113], ["O", 0.1091, 0.4836, 0.7596], ["Sc", 0.0983, 0.9707, 0.6665], ["O", 0.653, 0.359, 0.8723], ["O", 0.0747, 0.7439, 0.8442], ["Si", 0.1399, 0.2568, 0.6971], ["Sc", 0.6926, 0.6879, 0.6595], ["O", 0.5523, 0.2299, 0.7432], ["Si", 0.3121, 0.4189, 0.651], ["O", 0.2465, 0.3377, 0.9041], ["Sc", 0.7448, 0.4639, 0.7096], ["Si", 0.361, 0.7051, 0.6579], ["O", 0.8006, 0.613, 0.6314], ["Sc", 0.1131, 0.0444, 0.7516], ["O", 0.2853, 0.6878, 0.8502], ["O", 0.6332, 0.3403, 0.9623], ["O", 0.0818, 0.0322, 0.7979], ["O", 0.8126, 0.143, 0.6346], ["Sc", 0.1628, 0.9125, 0.8051], ["O", 0.7026, 0.8512, 0.9634], ["O", 0.8551, 0.626, 0.736], ["O", 0.7154, 0.8399, 0.6311], ["Si", 0.3405, 0.02, 0.6428], ["Sc", 0.6347, 0.0946, 0.8846], ["O", 0.0134, 0.0121, 0.6309], ["Sc", 0.339, 0.9693, 0.9273], ["O", 0.2672, 0.5352, 0.662], ["O", 0.9961, 0.5015, 0.9621], ["O", 0.4704, 0.5037, 0.6365], ["O", 0.9437, 0.1567, 0.7744], ["O", 0.1335, 0.2712, 0.8565], ["Sc", 0.1533, 0.1514, 0.9316], ["O", 0.2714, 0.7511, 0.6773], ["O", 0.8484, 0.3679, 0.7329], ["Si", 0.8789, 0.9726, 0.8951], ["O", 0.4774, 0.1333, 0.8998], ["Sc", 0.8499, 0.4539, 0.8819], ["O", 0.7494, 0.8748, 0.6908], ["O", 0.5248, 0.7981, 0.7257], ["O", 0.4744, 0.4662, 0.9624], ["O", 0.3793, 0.5142, 0.8585], ["Si", 0.4471, 0.0991, 0.7623], ["Sc", 0.6677, 0.17, 0.7213], ["Si", 0.196, 0.5095, 0.7885], ["O", 0.9144, 0.8141, 0.6713], ["O", 0.7438, 0.9721, 0.8804], ["O", 0.4859, 0.9733, 0.9597], ["O", 0.7245, 0.3514, 0.6318], ["Sc", 0.3088, 0.4937, 0.9363], ["O", 0.9467, 0.6374, 0.9033], ["Sc", 0.8676, 0.7883, 0.7137], ["O", 0.9844, 0.1236, 0.9078], ["Si", 0.8229, 0.0154, 0.7581], ["O", 0.3654, 0.7416, 0.6258], ["O", 0.1829, 0.826, 0.9585], ["Si", 0.8429, 0.8456, 0.9519], ["Si", 0.1226, 0.6259, 0.8402], ["O", 0.685, 0.5944, 0.6947], ["O", 0.3804, 0.2722, 0.8671], ["O", 0.3498, 0.6619, 0.9628], ["Sc", 0.5205, 0.8197, 0.9419], ["O", 0.4902, 0.9078, 0.9071], ["O", 0.194, 0.8863, 0.6314], ["Si", 0.4993, 0.3416, 0.9496], ["O", 0.4188, 0.957, 0.7435], ["O", 0.8553, 0.0534, 0.8295], ["Sc", 0.4856, 0.824, 0.7657], ["O", 0.1913, 0.3241, 0.6294], ["Si", 0.599, 0.8631, 0.6965], ["Sc", 0.0093, 0.6105, 0.7539], ["O", 0.0016, 0.5322, 0.6302], ["O", 0.2957, 0.078, 0.7691], ["O", 0.1429, 0.2214, 0.7305], ["O", 0.8393, 0.7077, 0.963], ["O", 0.9847, 0.9909, 0.9621], ["O", 0.1769, 0.3722, 0.8029], ["O", 0.3102, 0.0111, 0.6766], ["Sc", 0.044, 0.1749, 0.8132], ["O", 0.5886, 0.0677, 0.846], ["O", 0.4646, 0.8547, 0.8101], ["O", 0.1681, 0.9993, 0.9116]]}, "structure_after_r2scan": {"lattice_angstrom": [[9.567, 5.524, 0.0], [-9.567, 5.524, 0.0], [0.0, 0.0, 47.337]], "sites_fractional": [["Ga", 0.0043, 0.5031, 0.5917], ["Ga", 0.1673, 0.8345, 0.593], ["Ga", 0.0029, 0.9996, 0.5929], ["Ga", 0.1673, 0.3299, 0.5916], ["Ga", 0.3379, 0.6726, 0.59], ["Ga", 0.3332, 0.1671, 0.5924], ["Ga", 0.4946, 0.4984, 0.5957], ["Ga", 0.6727, 0.8341, 0.5939], ["Ga", 0.499, 0.9982, 0.5914], ["Ga", 0.6723, 0.335, 0.5927], ["Ga", 0.8293, 0.661, 0.593], ["Ga", 0.8337, 0.1629, 0.5949], ["N", 0.1686, 0.6699, 0.5785], ["N", 0.3342, 0.9998, 0.5782], ["N", 0.1684, 0.1646, 0.578], ["N", 0.3341, 0.5016, 0.5793], ["N", 0.5098, 0.8388, 0.5784], ["N", 0.5035, 0.3367, 0.581], ["N", 0.6625, 0.6613, 0.5804], ["N", 0.8367, 0.0012, 0.5792], ["N", 0.6684, 0.1663, 0.58], ["N", 0.8352, 0.4995, 0.5781], ["N", 0.9969, 0.828, 0.58], ["N", 0.9992, 0.3315, 0.5804], ["Ga", 0.1666, 0.6676, 0.5376], ["Ga", 0.3333, 0.9999, 0.5376], ["Ga", 0.1666, 0.1657, 0.5376], ["Ga", 0.3341, 0.5001, 0.538], ["Ga", 0.5026, 0.835, 0.5376], ["Ga", 0.5007, 0.3345, 0.5388], ["Ga", 0.6656, 0.6657, 0.5387], ["Ga", 0.8337, 0.0003, 0.5384], ["Ga", 0.6674, 0.1667, 0.5384], ["Ga", 0.8335, 0.5003, 0.5376], ["Ga", 0.9994, 0.8325, 0.5385], ["Ga", 0.9992, 0.3324, 0.5385], ["N", 0.0, 0.5, 0.5243], ["N", 0.1667, 0.8333, 0.5243], ["N", 0.0, 0.0, 0.5243], ["N", 0.1667, 0.3333, 0.5243], ["N", 0.3333, 0.6667, 0.5243], ["N", 0.3333, 0.1667, 0.5243], ["N", 0.5, 0.5, 0.5243], ["N", 0.6667, 0.8333, 0.5243], ["N", 0.5, 0.0, 0.5243], ["N", 0.6667, 0.3333, 0.5243], ["N", 0.8333, 0.6667, 0.5243], ["N", 0.8333, 0.1667, 0.5243], ["Ga", 0.0, 0.5, 0.483], ["Ga", 0.1667, 0.8333, 0.483], ["Ga", 0.0, 0.0, 0.483], ["Ga", 0.1667, 0.3333, 0.483], ["Ga", 0.3333, 0.6667, 0.483], ["Ga", 0.3333, 0.1667, 0.483], ["Ga", 0.5, 0.5, 0.483], ["Ga", 0.6667, 0.8333, 0.483], ["Ga", 0.5, 0.0, 0.483], ["Ga", 0.6667, 0.3333, 0.483], ["Ga", 0.8333, 0.6667, 0.483], ["Ga", 0.8333, 0.1667, 0.483], ["N", 0.1667, 0.6667, 0.4695], ["N", 0.3333, 1.0, 0.4695], ["N", 0.1667, 0.1667, 0.4695], ["N", 0.3333, 0.5, 0.4695], ["N", 0.5, 0.8333, 0.4695], ["N", 0.5, 0.3333, 0.4695], ["N", 0.6667, 0.6667, 0.4695], ["N", 0.8333, 1.0, 0.4695], ["N", 0.6667, 0.1667, 0.4695], ["N", 0.8333, 0.5, 0.4695], ["N", 0.0, 0.8333, 0.4695], ["N", 1.0, 0.3333, 0.4695], ["Ga", 0.1667, 0.6667, 0.4281], ["Ga", 0.3333, 1.0, 0.4281], ["Ga", 0.1667, 0.1667, 0.4281], ["Ga", 0.3333, 0.5, 0.4281], ["Ga", 0.5, 0.8333, 0.4281], ["Ga", 0.5, 0.3333, 0.4281], ["Ga", 0.6667, 0.6667, 0.4281], ["Ga", 0.8333, 1.0, 0.4281], ["Ga", 0.6667, 0.1667, 0.4281], ["Ga", 0.8333, 0.5, 0.4281], ["Ga", 0.0, 0.8333, 0.4281], ["Ga", 1.0, 0.3333, 0.4281], ["N", 0.0, 0.5, 0.4146], ["N", 0.1667, 0.8333, 0.4146], ["N", 0.0, 0.0, 0.4146], ["N", 0.1667, 0.3333, 0.4146], ["N", 0.3333, 0.6667, 0.4146], ["N", 0.3333, 0.1667, 0.4146], ["N", 0.5, 0.5, 0.4146], ["N", 0.6667, 0.8333, 0.4146], ["N", 0.5, 0.0, 0.4146], ["N", 0.6667, 0.3333, 0.4146], ["N", 0.8333, 0.6667, 0.4146], ["N", 0.8333, 0.1667, 0.4146], ["Ga", 0.0, 0.5, 0.3733], ["Ga", 0.1667, 0.8333, 0.3733], ["Ga", 0.0, 0.0, 0.3733], ["Ga", 0.1667, 0.3333, 0.3733], ["Ga", 0.3333, 0.6667, 0.3733], ["Ga", 0.3333, 0.1667, 0.3733], ["Ga", 0.5, 0.5, 0.3733], ["Ga", 0.6667, 0.8333, 0.3733], ["Ga", 0.5, 0.0, 0.3733], ["Ga", 0.6667, 0.3333, 0.3733], ["Ga", 0.8333, 0.6667, 0.3733], ["Ga", 0.8333, 0.1667, 0.3733], ["N", 0.1667, 0.6667, 0.3597], ["N", 0.3333, 1.0, 0.3597], ["N", 0.1667, 0.1667, 0.3597], ["N", 0.3333, 0.5, 0.3597], ["N", 0.5, 0.8333, 0.3597], ["N", 0.5, 0.3333, 0.3597], ["N", 0.6667, 0.6667, 0.3597], ["N", 0.8333, 1.0, 0.3597], ["N", 0.6667, 0.1667, 0.3597], ["N", 0.8333, 0.5, 0.3597], ["N", 0.0, 0.8333, 0.3597], ["N", 1.0, 0.3333, 0.3597], ["H", 0.3333, 1.0, 0.3382], ["H", 0.1667, 0.1667, 0.3382], ["H", 0.3333, 0.5, 0.3382], ["H", 0.5, 0.8333, 0.3382], ["H", 0.6667, 0.6667, 0.3382], ["H", 0.6667, 0.1667, 0.3382], ["H", 0.8333, 0.5, 0.3382], ["H", 0.0, 0.8333, 0.3382], ["H", 1.0, 0.3333, 0.3382], ["Ga", 0.9982, 0.5014, 0.9991], ["Ga", 0.1672, 0.8315, 0.9966], ["Ga", 0.0024, 0.0001, 0.0012], ["Ga", 0.1657, 0.3308, 0.9982], ["Ga", 0.3299, 0.6661, 0.0008], ["Ga", 0.3338, 0.1673, 0.999], ["Ga", 0.4946, 0.4984, 0.0013], ["Ga", 0.6653, 0.8329, 0.0026], ["Ga", 0.4945, 0.9976, 0.9971], ["Ga", 0.6644, 0.3373, 0.9992], ["Ga", 0.8329, 0.668, 0.0], ["Ga", 0.8328, 0.1678, 0.0066], ["N", 0.1649, 0.6676, 0.0136], ["N", 0.3316, 0.0005, 0.0122], ["N", 0.1676, 0.1662, 0.013], ["N", 0.3282, 0.4976, 0.0139], ["N", 0.5, 0.8356, 0.0136], ["N", 0.4966, 0.3319, 0.0143], ["N", 0.6635, 0.6649, 0.0139], ["N", 0.8344, 0.001, 0.0146], ["N", 0.6636, 0.167, 0.012], ["N", 0.8303, 0.5007, 0.0133], ["N", 0.0025, 0.8336, 0.0134], ["N", 0.001, 0.3339, 0.0133], ["Ga", 0.1665, 0.6677, 0.0544], ["Ga", 0.3322, 0.9996, 0.0537], ["Ga", 0.1678, 0.1672, 0.0545], ["Ga", 0.3325, 0.4997, 0.0548], ["Ga", 0.4993, 0.8338, 0.0547], ["Ga", 0.499, 0.3327, 0.0549], ["Ga", 0.6663, 0.6655, 0.0551], ["Ga", 0.8339, 0.9991, 0.0561], ["Ga", 0.6637, 0.1665, 0.0547], ["Ga", 0.833, 0.5003, 0.0544], ["Ga", 0.0014, 0.8328, 0.0544], ["Ga", 0.0026, 0.3358, 0.0551], ["N", 0.0, 0.5, 0.0684], ["N", 0.1667, 0.8333, 0.0684], ["N", 0.0, 0.0, 0.0684], ["N", 0.1667, 0.3333, 0.0684], ["N", 0.3333, 0.6667, 0.0684], ["N", 0.3333, 0.1667, 0.0684], ["N", 0.5, 0.5, 0.0684], ["N", 0.6667, 0.8333, 0.0684], ["N", 0.5, 0.0, 0.0684], ["N", 0.6667, 0.3333, 0.0684], ["N", 0.8333, 0.6667, 0.0684], ["N", 0.8333, 0.1667, 0.0684], ["Ga", 0.0, 0.5, 0.1097], ["Ga", 0.1667, 0.8333, 0.1097], ["Ga", 0.0, 0.0, 0.1097], ["Ga", 0.1667, 0.3333, 0.1097], ["Ga", 0.3333, 0.6667, 0.1097], ["Ga", 0.3333, 0.1667, 0.1097], ["Ga", 0.5, 0.5, 0.1097], ["Ga", 0.6667, 0.8333, 0.1097], ["Ga", 0.5, 0.0, 0.1097], ["Ga", 0.6667, 0.3333, 0.1097], ["Ga", 0.8333, 0.6667, 0.1097], ["Ga", 0.8333, 0.1667, 0.1097], ["N", 0.1667, 0.6667, 0.1233], ["N", 0.3333, 1.0, 0.1233], ["N", 0.1667, 0.1667, 0.1233], ["N", 0.3333, 0.5, 0.1233], ["N", 0.5, 0.8333, 0.1233], ["N", 0.5, 0.3333, 0.1233], ["N", 0.6667, 0.6667, 0.1233], ["N", 0.8333, 1.0, 0.1233], ["N", 0.6667, 0.1667, 0.1233], ["N", 0.8333, 0.5, 0.1233], ["N", 0.0, 0.8333, 0.1233], ["N", 1.0, 0.3333, 0.1233], ["Ga", 0.1667, 0.6667, 0.1646], ["Ga", 0.3333, 1.0, 0.1646], ["Ga", 0.1667, 0.1667, 0.1646], ["Ga", 0.3333, 0.5, 0.1646], ["Ga", 0.5, 0.8333, 0.1646], ["Ga", 0.5, 0.3333, 0.1646], ["Ga", 0.6667, 0.6667, 0.1646], ["Ga", 0.8333, 1.0, 0.1646], ["Ga", 0.6667, 0.1667, 0.1646], ["Ga", 0.8333, 0.5, 0.1646], ["Ga", 0.0, 0.8333, 0.1646], ["Ga", 1.0, 0.3333, 0.1646], ["N", 0.0, 0.5, 0.1781], ["N", 0.1667, 0.8333, 0.1781], ["N", 0.0, 0.0, 0.1781], ["N", 0.1667, 0.3333, 0.1781], ["N", 0.3333, 0.6667, 0.1781], ["N", 0.3333, 0.1667, 0.1781], ["N", 0.5, 0.5, 0.1781], ["N", 0.6667, 0.8333, 0.1781], ["N", 0.5, 0.0, 0.1781], ["N", 0.6667, 0.3333, 0.1781], ["N", 0.8333, 0.6667, 0.1781], ["N", 0.8333, 0.1667, 0.1781], ["Ga", 0.0, 0.5, 0.2195], ["Ga", 0.1667, 0.8333, 0.2195], ["Ga", 0.0, 0.0, 0.2195], ["Ga", 0.1667, 0.3333, 0.2195], ["Ga", 0.3333, 0.6667, 0.2195], ["Ga", 0.3333, 0.1667, 0.2195], ["Ga", 0.5, 0.5, 0.2195], ["Ga", 0.6667, 0.8333, 0.2195], ["Ga", 0.5, 0.0, 0.2195], ["Ga", 0.6667, 0.3333, 0.2195], ["Ga", 0.8333, 0.6667, 0.2195], ["Ga", 0.8333, 0.1667, 0.2195], ["N", 0.1667, 0.6667, 0.233], ["N", 0.3333, 1.0, 0.233], ["N", 0.1667, 0.1667, 0.233], ["N", 0.3333, 0.5, 0.233], ["N", 0.5, 0.8333, 0.233], ["N", 0.5, 0.3333, 0.233], ["N", 0.6667, 0.6667, 0.233], ["N", 0.8333, 1.0, 0.233], ["N", 0.6667, 0.1667, 0.233], ["N", 0.8333, 0.5, 0.233], ["N", 0.0, 0.8333, 0.233], ["N", 1.0, 0.3333, 0.233], ["H", 0.3333, 1.0, 0.2545], ["H", 0.1667, 0.1667, 0.2545], ["H", 0.3333, 0.5, 0.2545], ["H", 0.5, 0.8333, 0.2545], ["H", 0.6667, 0.6667, 0.2545], ["H", 0.6667, 0.1667, 0.2545], ["H", 0.8333, 0.5, 0.2545], ["H", 0.0, 0.8333, 0.2545], ["H", 1.0, 0.3333, 0.2545], ["O", 0.0321, 0.1024, 0.6807], ["O", 0.5, 0.7325, 0.6713], ["O", 0.4492, 0.6585, 0.9153], ["O", 0.2123, 0.795, 0.9022], ["O", 0.0998, 0.911, 0.713], ["Si", 0.4707, 0.0191, 0.8185], ["O", 0.0142, 0.4909, 0.8593], ["Sc", 0.3286, 0.6984, 0.8899], ["O", 0.2853, 0.3244, 0.6806], ["O", 0.4841, 0.0249, 0.6315], ["O", 0.3181, 0.9912, 0.827], ["O", 0.8265, 0.853, 0.9178], ["Sc", 0.0611, 0.8244, 0.8854], ["Si", 0.4937, 0.2881, 0.8868], ["O", 0.3432, 0.1573, 0.6309], ["O", 0.1663, 0.3126, 0.9599], ["O", 0.1054, 0.5871, 0.8067], ["Sc", 0.4356, 0.6927, 0.8269], ["O", 0.3522, 0.6291, 0.7868], ["O", 0.0673, 0.351, 0.6991], ["O", 0.8888, 0.5104, 0.6771], ["O", 0.5258, 0.124, 0.791], ["Si", 0.8509, 0.4993, 0.6438], ["O", 0.1593, 0.5289, 0.9119], ["O", 0.6754, 0.9072, 0.773], ["O", 0.8915, 0.9138, 0.7462], ["O", 0.6349, 0.785, 0.8391], ["O", 0.3489, 0.1887, 0.9579], ["O", 0.6596, 0.2604, 0.6874], ["O", 0.4988, 0.3701, 0.9161], ["Sc", 0.66, 0.1558, 0.6548], ["Sc", 0.0764, 0.643, 0.9339], ["Sc", 0.0337, 0.3359, 0.8885], ["O", 0.111, 0.8157, 0.7706], ["Sc", 0.9806, 0.2893, 0.7403], ["O", 0.1293, 0.6678, 0.7203], ["O", 0.8, 0.088, 0.7307], ["Sc", 0.0859, 0.5403, 0.6873], ["Si", 0.7699, 0.9257, 0.848], ["O", 0.6133, 0.0025, 0.6858], ["Si", 0.2842, 0.3663, 0.8701], ["O", 0.9022, 0.9106, 0.8664], ["Sc", 0.8533, 0.9924, 0.6548], ["O", 0.8294, 0.2794, 0.8931], ["Sc", 0.2604, 0.872, 0.7105], ["O", 0.0996, 0.4808, 0.7598], ["Sc", 0.0923, 0.9606, 0.6665], ["O", 0.6431, 0.3641, 0.8716], ["O", 0.0575, 0.7429, 0.844], ["Si", 0.134, 0.246, 0.6974], ["Sc", 0.6827, 0.6731, 0.6603], ["O", 0.5796, 0.2601, 0.7419], ["Si", 0.3053, 0.4097, 0.6511], ["O", 0.2381, 0.3404, 0.9048], ["Sc", 0.7299, 0.4411, 0.7131], ["Si", 0.35, 0.6934, 0.6577], ["O", 0.7942, 0.6035, 0.6318], ["Sc", 0.1117, 0.0267, 0.7512], ["O", 0.2761, 0.7028, 0.8488], ["O", 0.6288, 0.342, 0.9616], ["O", 0.0864, 0.0345, 0.7981], ["O", 0.8094, 0.1319, 0.6341], ["Sc", 0.1385, 0.8969, 0.8083], ["O", 0.6963, 0.8527, 0.963], ["O", 0.8563, 0.6153, 0.7367], ["O", 0.7075, 0.828, 0.6315], ["Si", 0.3387, 0.0173, 0.6425], ["Sc", 0.6225, 0.0973, 0.884], ["O", 0.0065, 0.0031, 0.6309], ["Sc", 0.3316, 0.9694, 0.9263], ["O", 0.2561, 0.5239, 0.6613], ["O", 0.9889, 0.4999, 0.9618], ["O", 0.4644, 0.4959, 0.6367], ["O", 0.9373, 0.1448, 0.7742], ["O", 0.1248, 0.2776, 0.8573], ["Sc", 0.145, 0.1536, 0.9315], ["O", 0.2615, 0.7421, 0.6767], ["O", 0.849, 0.3537, 0.7301], ["Si", 0.8701, 0.9767, 0.895], ["O", 0.464, 0.1361, 0.8983], ["Sc", 0.839, 0.4569, 0.8814], ["O", 0.7352, 0.8537, 0.6921], ["O", 0.5007, 0.7929, 0.7244], ["O", 0.4691, 0.467, 0.9625], ["O", 0.3595, 0.5294, 0.8611], ["Si", 0.4618, 0.1298, 0.76], ["Sc", 0.6646, 0.1549, 0.7205], ["Si", 0.1848, 0.5113, 0.7889], ["O", 0.9044, 0.8076, 0.6706], ["O", 0.7363, 0.9789, 0.8802], ["O", 0.4816, 0.9766, 0.959], ["O", 0.7244, 0.3448, 0.6317], ["Sc", 0.3028, 0.4961, 0.9369], ["O", 0.9378, 0.6379, 0.9035], ["Sc", 0.8609, 0.7726, 0.7131], ["O", 0.9753, 0.1269, 0.908], ["Si", 0.8203, 0.004, 0.7571], ["O", 0.362, 0.7349, 0.6258], ["O", 0.1772, 0.8265, 0.958], ["Si", 0.8368, 0.8477, 0.9516], ["Si", 0.1114, 0.6289, 0.84], ["O", 0.6848, 0.5813, 0.6952], ["O", 0.3763, 0.2894, 0.8664], ["O", 0.3465, 0.6655, 0.9627], ["Sc", 0.5148, 0.8229, 0.9409], ["O", 0.4787, 0.9079, 0.906], ["O", 0.1921, 0.8835, 0.6311], ["Si", 0.4935, 0.3426, 0.9495], ["O", 0.4487, 0.9897, 0.7421], ["O", 0.8503, 0.0588, 0.8292], ["Sc", 0.4816, 0.8321, 0.7645], ["O", 0.1885, 0.3147, 0.6289], ["Si", 0.5878, 0.8498, 0.696], ["Sc", 0.0177, 0.6227, 0.755], ["O", 0.9983, 0.5305, 0.6299], ["O", 0.3106, 0.1117, 0.7604], ["O", 0.1319, 0.2065, 0.7304], ["O", 0.8346, 0.71, 0.9624], ["O", 0.979, 0.9926, 0.9617], ["O", 0.1663, 0.376, 0.8039], ["O", 0.3121, 0.0087, 0.6762], ["Sc", 0.0393, 0.1738, 0.8123], ["O", 0.5772, 0.0761, 0.8453], ["O", 0.4597, 0.8726, 0.8079], ["O", 0.1586, 0.0007, 0.9114]]}, "definitions": "The barrier for holes is the channel's valence edge less the insulator's, and that for electrons is the insulator's conduction edge less the channel's. By our own rule, the glass's valence edge passes over one filled level for every 20 anions, which in oxides usually puts it 0.2 to 0.7 eV under the highest, and with nitrogen can put it further. Its conduction edge passes over up to as many empty levels that are spread over fewer than ten atoms.", "run_times": ["r²SCAN and HSE06 on the channel's crystal (4 atoms): 11 s on 16 vCPUs (Intel Xeon).", "melt, quench and vibrations of the glass with PET-MAD, 6 runs (108 atoms): 976 to 2,361 s each on 4 vCPUs (AMD EPYC, Intel Xeon).", "r²SCAN relaxation of the glass in the DFT code, 6 runs (108 atoms): 105 to 557 s each on 16 vCPUs (AMD EPYC, Intel Xeon).", "levels of the glass in the DFT code, once with HSE06 and twice with dielectric-dependent PBE0, 6 runs (108 atoms): 223 to 431 s each on 16 vCPUs (AMD EPYC).", "melt and quench of the insulator on the channel with PET-MAD, 10 runs (293 atoms): 768 to 1,494 s each on 16 vCPUs (AMD EPYC, Intel Xeon).", "r²SCAN relaxation of the stack in the DFT code, 10 runs (383 atoms): 377 to 1,167 s each on 16 vCPUs (AMD EPYC, Intel Xeon)."]}